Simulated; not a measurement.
{"formula": "PdV3S6", "space_group": "P-1", "property": "magnetic ground state among collinear orders", "method": {"name": "r²SCAN", "program": "dft", "known_error": "On metals of V to Ni other than oxides and halides in our tests, it told rightly whether a magnet has a net moment or is an antiferromagnet in 82 of 96, made strong magnets' net moments 14% too large on average, and gave moments to 13 of 22 that have no magnetic order. Its competing phases and elements may have used any of our builds. Put on one zero, their energies agreed within 0.13 meV per atom in nine of ten, but about one magnetic run in fifty ended in another state."}, "notes": ["The moments are spins alone, and a site's is that within a sphere whose radius is about 0.4 of its atom's shortest bond.", "A label such as V1 counts that element's sites, in the structure's order.", "Plain r²SCAN's moments in the antiferromagnetic metals that we tested were about right where the measured ones are large, but 1 to 2 μB too high where those are about 2 μB or less. Plain r²SCAN also gives moments, small or large, to many metals that have no magnetic order.", "Without a U, r²SCAN can turn an insulating sulfide or selenide with moments into a metal, as r²SCAN did GaV₄S₈ in our tests, though most such metals had no gap in HSE06 either."], "caution": "Some of these results are doubtful; see the notes after them.", "values": {"magnetic_order": "antiferromagnetic", "kind_of_order_is_decided_in_this_method": false, "net_moment_μB_per_formula_unit": 0.0, "site_moments_μB": {"V1": [1.32, -1.32], "V2": [1.3, -1.3], "S2": [0.03, -0.03], "S3": [0.05, -0.05]}, "list_of_orders": [{"order": "the ground state's order (spins opposed in none of the V2–V2 pairs at 3.20 Å, all of the V1–V2 pairs at 3.23 Å, none of the V2–V2 pairs at 3.36 Å and none of the V1–V2 pairs at 5.72 Å)", "energy_meV_per_magnetic_atom": -0.1}, {"order": "parallel spins on V1 and V2 with Pd opposed", "energy_meV_per_magnetic_atom": 0}, {"order": "spins opposed in none of the V2–V2 pairs at 3.20 Å, all of the V1–V2 pairs at 3.23 Å, none of the V2–V2 pairs at 3.36 Å and all of the V1–V2 pairs at 5.72 Å", "energy_meV_per_magnetic_atom": 0.2}, {"order": "spins opposed in all of the V2–V2 pairs at 3.20 Å, none of the V1–V2 pairs at 3.23 Å, all of the V2–V2 pairs at 3.36 Å and none of the V1–V2 pairs at 5.72 Å", "energy_meV_per_magnetic_atom": 13.0}]}, "structure": {"cell": {"a": 5.839, "b": 5.797, "c": 6.628, "alpha": 89.98, "beta": 114.78, "gamma": 118.59}, "sites": [["Pd", "1a", 0, 0, 0], ["V", "1g", 0, 0.5, 0.5], ["V", "2i", 0.3654, 0.1978, 0.5217], ["S", "2i", 0.1423, 0.9038, 0.7308], ["S", "2i", 0.1765, 0.7614, 0.2615], ["S", "2i", 0.4845, 0.5776, 0.7453]], "relaxed_in": "r²SCAN", "starting_structure": "a calculated one from the Alexandria database"}, "ground_state": {"method": "r²SCAN", "program": "dft", "energy_above_hull_meV_per_atom": 67}, "notes_on_the_results": {"notes": ["By their coarse meshes of k-points, the list's energies can be several meV off.", "The magnetic order is undecided, since the lowest states are too close to rank with confidence. One of them has a net moment of 1.1 μB per formula unit, and the values are for another. Spins are parallel out to 3.15 Å, and opposed in all of the V1–V2 pairs at 3.32 Å and in none of the V2–V2 pairs at 3.41 Å.", "This is the lowest state found from 37 collinear starts. The list's distances and energies, per V, are from rougher runs with fewer k-points, on the structure relaxed from parallel spins. With the two compared states relaxed and with the full k-points, this state lies 22 meV per V below the state whose large V spins are parallel. The list leaves out further states, from +7.6 up.", "This order ends lower than in the list, after a relaxation that strains the crystal by up to 2.1% and shifts atoms by up to 0.06 Å."]}}